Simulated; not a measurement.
{"formula": "Na4Tb3ScS8", "space_group": "R-3m", "property": "relaxed structure and formation energy", "method": {"name": "r²SCAN", "program": "our DFT code", "known_error": "On compounds of trivalent lanthanides with 4f in the core in our tests, it missed measured volumes by 1.5% and five formation enthalpies by 0.1 eV per atom on average. Its competing phases and elements may have used any of our builds. Put on one zero, their energies agreed within 0.13 meV per atom in nine of ten, but about one magnetic run in fifty ended in another state."}, "notes": ["A learned potential took the relaxation's first steps, and DFT finished it. No distortion of lower symmetry was looked for, except any that an order of spins or orbitals brings, so the crystal may be unstable against one.", "The hull is built from a list of measured and predicted phases of these elements, in the same method. Most of those were relaxed by a learned potential and then loosely by DFT, which in a few left the potential's cell as it was.", "A label such as Na1 counts that element's sites, in the structure's order.", "The formation energy is relative to bcc Na, hcp Tb (taken without spin, though weak 5d moments would lower that metal by about 20 meV per atom in r²SCAN with 4f frozen), hcp Sc (ferromagnetic in r²SCAN, unlike the real metal; the moments lower that metal by about 40 meV per Sc atom) and orthorhombic S₈.", "Our list of phases has no other structure of this formula, so none was compared.", "Tb is calculated as trivalent, with its 4f electrons held in the core, so their moment and levels are left out. Its PAW file is pslibrary's, regenerated with an added f projector that was set by agreement with VASP.", "Holding 4f in the core leaves false steps in formation energy from one lanthanide to the next. The energy above the hull mostly cancels these steps. A frozen 4f shell overstates the lanthanides' contraction. In our r²SCAN tests against measured cells, insulators' volumes were typically 2% too large with Pr or Nd and 1 to 2% too small with Dy to Tm, against 0.5% too large with Y, La or Lu.", "The gap in r²SCAN is usually too narrow, but the 4f levels that are left out, above all Pr's and Tb's, can really lie inside a wide gap, and make the real one narrower still."], "caution": "Some of these results are doubtful; see the notes after them.", "structure": {"cell": {"a": 7.872, "c": 19.826}, "sites": [["Na", "3a", 0, 0, 0], ["Na", "9e", 0.5, 0, 0], ["Tb", "9d", 0.5, 0, 0.5], ["Sc", "3b", 0, 0, 0.5], ["S", "6c", 0, 0, 0.2438], ["S", "18h", 0.1607, 0.8393, 0.5748]], "relaxed_in": "r²SCAN", "before_relaxation": {"source": "a calculated one from the Alexandria database", "space_group": "R-3m", "cell": {"a": 7.896, "c": 20.019}, "sites": [["Na", "3a", 0, 0, 0], ["Na", "9e", 0.5, 0, 0], ["Tb", "9d", 0.5, 0, 0.5], ["Sc", "3b", 0, 0, 0.5], ["S", "6c", 0, 0, 0.2432], ["S", "18h", 0.1607, 0.8393, 0.5743]]}}, "values": {"formation_energy_eV_per_atom": -2.101, "energy_above_hull_meV_per_atom": 11, "band_gap_eV": 2.37, "density_g_per_cm3": 4.07, "volume_Å3_per_atom": 22.17, "magnetic_order_without_4f_moments": "none", "dimensions_of_bonding": 3, "is_polar": false, "nearest_neighbours_Å": {"Sc–S": 2.65, "Tb–S": 2.74, "Na–S": 2.88}, "neighbours": {"Na1": "6 S at 2.98 Å [NaS₆ octahedron, angles 86 to 94°]", "Na2": "6 S at 2.88 Å [NaS₆ octahedron, angles 82 to 98°]", "Tb": "6 S (2 at 2.74 and 4 at 2.75 Å) [TbS₆ octahedron, angles 84 to 96°]", "Sc": "6 S at 2.65 Å [ScS₆ octahedron]", "S1": "3 Tb at 2.74 Å and 3 Na at 2.88 Å", "S2": "1 Sc at 2.65 Å, 2 Tb at 2.75 Å and 3 Na (2 at 2.88 and 1 at 2.98 Å)"}, "shortest_distances_of_other_pairs_Å": {"Na–Na": 3.94, "Tb–Tb": 3.94, "Tb–Sc": 3.94}, "lowest_mixture_of_other_formulas": [{"formula": "NaTbS2", "space_group": "R-3m", "share_of_atoms": 0.75, "formation_energy_eV_per_atom": -2.143, "structure_is_from": "the Materials Project"}, {"formula": "NaScS2", "space_group": "R-3m", "share_of_atoms": 0.25, "formation_energy_eV_per_atom": -2.018, "structure_is_from": "the Materials Project"}], "energy_above_that_mixture_meV_per_atom": 11}, "notes_on_the_results": {"notes": ["Through its 6 S, Na1 shares edges with 6 Na and 6 Tb, and corners with 6 Sc. Through its 6 S, Na2 shares edges with 6 Na, 4 Tb and 2 Sc, and corners with 6 Tb. Through its 6 S, Tb shares edges with 6 Na, 4 Tb and 2 Sc, and corners with 6 Na. Through its 6 S, Sc shares edges with 6 Na and 6 Tb, and corners with 6 Na.", "No moments survive from a start with parallel spins.", "Whether the band gap is direct is left open, since the calculated cell is nearly 4 copies of a smaller one, whose bands it folds together."]}, "run_times": {"relaxation_and_ground_state": ["The learned potential PET-OMat, first guess at the structure, which DFT may not use (16 atoms): 11 s on 4 vCPUs (Intel Xeon).", "Our DFT code, r²SCAN single point, 2 runs (16 atoms): 17 s (5×5×5 k-mesh) and 23 s (3×3×3 k-mesh, spin-polarised) on 4 vCPUs (Intel Xeon).", "Our DFT code, r²SCAN relaxation (16 atoms, 3×3×3 k-mesh, 5 steps): 28 s on 4 vCPUs (Intel Xeon).", "Our DFT code, r²SCAN single point with band energies (16 atoms, 3×3×3 k-mesh, bands at 39 k-points): 20 s on 16 vCPUs (Intel Xeon).", "Our DFT code, r²SCAN single point with band energies (16 atoms, 3×3×3 k-mesh, bands at 3 k-points): 11 s on 4 vCPUs (Intel Xeon).", "Together these used 11 vCPU-minutes."]}}